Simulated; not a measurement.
{"formula": "La2Au5Sn3", "space_group": "C2/c", "property": "plasma frequency and Fermi velocity", "method": {"name": "r²SCAN", "program": "The DFT code and BoltzTraP2 26.3.1", "known_error": "In our tests on 28 metals, its plasma frequencies missed the measured ones by 13% in the median and were mostly too high, most of all in the magnets Fe and FeSn, at 1.7 and 2.6 times the measured."}, "notes": ["BoltzTraP2 interpolated the bands from 7572 irreducible k-points. The sums over the Fermi surface are at 300 K, without spin–orbit coupling. The plasma frequency is Drude's, unscreened. All electrons are taken to have one mean free path λ, which isn't calculated. Correlations that make electrons heavier are left out."], "structure": {"cell": {"a": 12.912, "b": 12.943, "c": 6.612, "beta": 120.2}, "sites": [["La", "8f", 0.2368, 0.1286, 0.2458], ["Au", "4e", 0, 0.0133, 0.25], ["Au", "4e", 0, 0.2469, 0.25], ["Au", "4e", 0, 0.7267, 0.25], ["Au", "8f", 0.1441, 0.3832, 0.1732], ["Sn", "4e", 0, 0.5099, 0.25], ["Sn", "8f", 0.1231, 0.131, 0.649]], "relaxed_in": "r²SCAN", "starting_structure": "a calculated one from the Alexandria database"}, "values": {"plasma_frequency_eV": 3.37, "rms_fermi_velocity_1e5_m_per_s": 4.79, "resistivity_times_mean_free_path_1e-16_ohm_m2": 22.4, "lowest_plasma_frequency_eV": 3.29, "highest_plasma_frequency_eV": 3.47, "resistivity_times_mean_free_path_along_best_axis_1e-16_ohm_m2": 21.2, "resistivity_times_mean_free_path_along_worst_axis_1e-16_ohm_m2": 23.4}, "ground_state": {"method": "r²SCAN", "program": "dft", "energy_above_hull_meV_per_atom": 20, "magnetic_order": "none"}, "notes_on_the_results": {"notes": ["The plasma frequency is 3.47 eV at 14° from c, 3.33 at 14° from the normal to the bc plane and 3.29 along b, with a root mean square of 3.37. On their own k-mesh, these sums have 0.45 states per eV and atom at the Fermi level.", "The resistivity times λ is 21.2 × 10⁻¹⁶ Ω m² at 5° from the normal to the ab plane, 22.9 at 5° from a and 23.4 along b, with a harmonic mean of 22.4."]}, "run_times": {"this_property": ["r²SCAN single point with band energies, 23 runs (20 atoms, 96 k-points): from 39 s (bands at 51 k-points) to 5.3 min (bands at 841 k-points) on 16 vCPUs, summing to 58 min.", "BoltzTraP2, band interpolation and Boltzmann transport, 5 runs (20 atoms): from 3 s (8 bands, 51 irreducible k-points) to 43 s (9 bands, 2,576 irreducible k-points) on 4 vCPUs (AMD EPYC), summing to 59 s.", "BoltzTraP2, band interpolation and Boltzmann transport (20 atoms, 9 bands, 7,572 irreducible k-points): 6.5 min on 32 vCPUs (AMD EPYC).", "Together these used 19 vCPU-hours."]}}